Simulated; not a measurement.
{"formula": "La2ReO5", "space_group": "I4/m", "property": "dielectric response", "method": {"name": "r²SCAN perturbation theory, at 0 K", "program": "dft", "known_error": "In our tests against measurements, in r²SCAN, electronic permittivities under 5, in transition metals' compounds, were typically 10% off (4 crystals), and static ones from 20 to 40 were 16% off (20, mostly measured at room temperature)."}, "notes": ["In our tests on crystals that have gaps under 1.5 eV and no Pb or Bi, the electronic permittivity was up to 40% off.", "The indices and the reflectance, at normal incidence, hold well below the gap and above the vibrations, and the polarisability is by Clausius and Mossotti's relation. A single permittivity is a mean over directions, and the single index and the reflectance follow from the mean electronic permittivity. The principal indices are listed lowest first, and the birefringence is their spread.", "Tensors have x along a and y in the plane of a and b, and a Born tensor is that of the atom at its site's listed position, with a row for each direction of the field. An element's sites are numbered in the structure's order.", "The listed frequencies are harmonic, at Γ and transverse, with each degenerate set given once. Stability away from Γ wasn't calculated.", "The values leave out spin–orbit coupling.", "The remaining notes are on the crystal's structure and ground state.", "The gap in r²SCAN is typically 20 to 30% too narrow, by our tests.", "With spin–orbit coupling a gap in r²SCAN is usually too narrow, so it needn't be nearer the real one than the gap without."], "caution": "Some of these results are doubtful; see the notes after them.", "values": {"static_permittivity": 20.2, "electronic_permittivity": 4.94, "ionic_permittivity": 15.2, "refractive_index": 2.22, "principal_refractive_indices": [2.213, 2.213, 2.24], "birefringence": 0.027, "reflectance_below_the_gap": 0.144, "electronic_polarisability_Å3_per_formula_unit": 16.3, "static_permittivity_tensor": [[22.3, 0, 0], [0, 22.3, 0], [0, 0, 16.0]], "electronic_permittivity_tensor": [[4.9, 0, 0], [0, 4.9, 0], [0, 0, 5.02]], "born_charges_e": [{"site": "La", "mean": 4.37, "tensor": [[3.9, 0.45, 0], [0.43, 4.84, 0], [0, 0, 4.37]]}, {"site": "Re", "mean": 3.73, "tensor": [[5.43, 0.05, 0], [-0.05, 5.43, 0], [0, 0, 0.34]]}, {"site": "O1", "mean": -2.85, "tensor": [[-2.76, 0.05, 0], [-0.05, -2.76, 0], [0, 0, -3.02]]}, {"site": "O2", "mean": -2.41, "tensor": [[-2.35, 0.65, 0.2], [0.72, -3.36, -0.38], [0.56, -0.9, -1.51]]}], "infrared_active_frequencies_cm-1": [104, 111, 154, 204, 272, 279, 333, 333, 434, 582, 641], "permittivity_that_each_adds": [0.14, 1.68, 5.23, 0.18, 1.27, 4.81, 0.35, 0.1, 0.61, 0.68, 0.17], "other_optical_frequencies_cm-1": [101, 103, 126, 144, 150, 155, 202, 235, 239, 240, 290, 297, 329, 376, 400, 424, 445, 473, 495, 569, 619, 768], "highest_polar_longitudinal_frequency_cm-1": 693}, "structure": {"cell": {"a": 8.943, "c": 6.032}, "sites": [["La", "8h", 0.106, 0.3181, 0], ["Re", "4e", 0, 0, 0.314], ["O", "4d", 0, 0.5, 0.25], ["O", "16i", 0.0947, 0.8134, 0.242]], "relaxed_in": "r²SCAN", "starting_structure": "a calculated one from the Materials Project"}, "ground_state": {"method": "r²SCAN", "program": "dft", "energy_above_hull_meV_per_atom": 0, "magnetic_order": "none"}, "notes_on_the_results": {"notes": ["The k-mesh may be coarse for the vibrations. It wasn't refined further, since a small error in their forces would change the static permittivity by under 4%.", "The least direct gap is only 1.32 eV in r²SCAN, whose gaps are usually too narrow, so the electronic permittivity and the figures that grow with it may be too large. In our tests r²SCAN's ε∞ was 7% above measurement in GaAs, but 29% in Cu₂O, whose band edge has d states.", "Of the 15.2 that the ions add to the mean permittivity, 5.23 comes from the vibration at 154 cm⁻¹ (kinetic energy 61% La, 25% Re and 14% O), 4.81 from that at 279 cm⁻¹ (83% O and 12% Re) and 1.68 from that at 111 cm⁻¹ (48% Re, 41% La and 11% O). The lowest vibration that adds 0.1 or more is at 104 cm⁻¹ (80% La and 18% Re), and adds 0.14. The polar vibrations' mean frequency, weighted by what each adds and taken over inverse squares, is 181 cm⁻¹.", "The lowest optical vibration's kinetic energy is 99% La, and the highest one's 99% O.", "The structure's symmetry forbids piezoelectricity."]}, "run_times": {"this_property": ["r²SCAN DFPT Γ-point phonons, permittivity and Born charges with their ground state (16 atoms, 96 k-points, further k-points of its own for the field's response): 48 s on 16 vCPUs (AMD EPYC)."]}}